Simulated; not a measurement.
{"material": "amorphous SiO₂/largely crystalline HfO₂ with an oxide layer of 75% Pr and 25% Zr", "family": "dipole layers between amorphous silica and largely crystalline hafnia", "design": {"dopant": "Zr", "codopant": "Pr", "share": 75}, "added_cations_1e14_per_cm2": {"Pr": 5.44, "Zr": 1.81}, "method": "Learned potentials made this structure. NEP89 quenched the two films, and PET-MAD relaxed them, and then, with every mass set to 25 u, melted the middle of the stack at 5000 K, held it at 3200 K for 4.5 ps, cooled it to 1400 K in 9 ps and then to 100 K, and relaxed it. r²SCAN in our DFT code at 500 eV (PAW, Γ point, dipole correction) then relaxed it for up to 12 steps, towards 0.12 eV/Å. Atoms tagged 0 stayed where the potentials put them, and those tagged 2 moved as one body. The undoped stacks' and crystalline oxides' values were calculated beforehand in our DFT code, with the same PAW files. A threshold shift is the vacuum step of a blank, which is the same stack with a layer of HfO₂, less this stack's. The learned potential is poor for open 4f shells, so it melted La in place of Pr, and only the DFT relaxation tells the two apart. There Pr is trivalent, with its 4f electrons held in the core, so their levels are left out of the gap.", "check_against_measurements": "This method missed its check: for six elements, differences between mean shifts were 0.32 V off, where 0.25 was allowed and predicting no change gives 0.44. That supports a large change's direction, and not its size. The other quantities are unchecked. No measured shift was compared for Pr. No measured shift was compared for Zr.", "limits": "There is no silicon channel, gate metal or fixed charge, and the layer was put at the interface by hand. The potentials have no explicit long-range electrostatics. PET-MAD's energies favour large dipoles more than r²SCAN's do, so it probably exaggerates differences between layers. The slab's free faces can set its gap. The melt's height is fixed by an assumed volume for each oxide, which the added thickness mostly repeats.", "note": "This is one small glass. Its step scatters from glass to glass by 0.6 to 1.2 V, depending on the layer, so only the mean of many is a prediction. A state's shares are as our DFT code divides it among the atoms, and another division would give other shares.", "caution": "Some of these results are doubtful; see the notes after them.", "zero_of_the_shifts": "The blank only adds HfO₂ to HfO₂, which should shift nothing, yet its vacuum step lies 0.26 ± 0.05 V from that of the stack with no layer, for an unknown cause. So the zero of these shifts is unsure by about that much, and those from the blank were mostly more negative than the measured ones.", "threshold_shift_of_all_cells_V": {"mean": -0.411, "standard_error": 0.062, "cells": 128, "mean_from_the_stack_with_no_layer": -0.146}, "r2SCAN": {"vacuum_step_hafnia_less_silica_eV": -1.552, "slab_gap_eV": 3.5, "highest_filled_state_shares": {"O": 0.95, "Si": 0.02, "Hf": 0.01, "Zr": 0.01, "Pr": 0.01}, "lowest_empty_state_shares": {"O": 0.39, "Si": 0.0, "Hf": 0.61, "Zr": 0.0, "Pr": 0.0}, "threshold_shift_V": 0.187, "largest_force_left_eV_per_angstrom": 0.097, "dopants": {"Pr": {"effective_coordination_number": 5.88, "oxygen_bond_angstrom": 2.435, "share_of_its_oxygens_on_Si": 0.52, "share_of_its_oxygens_on_Hf": 0.52}, "Zr": {"effective_coordination_number": 5.23, "oxygen_bond_angstrom": 2.067, "share_of_its_oxygens_on_Si": 0.0, "share_of_its_oxygens_on_Hf": 0.8}}, "Si_O_Si_bridges": 42, "oxygens_on_one_Si": 12, "O_O_bonds": 0}, "structure_from_the_learned_potentials": {"cell_angstrom": [10.5, 10.5, 30.0], "elements": "O O O O O Si Si O Si Si Si Si O O O O O O Si O O O Si O Si Si O Si Si O O O O O O Si O O O O Si O O O O Si Si Si O O O Si Si Si O O O O O O O Si O O O Si O O Si Si O O Hf O O O Hf Hf O O O O Hf O O Hf O O Hf O Hf O O O Hf O O O O O Hf Hf O O O O O O O Hf O O O O O O O Hf Hf Hf Hf O O O O O Hf O O Hf Hf O O Hf Hf O O Hf Hf O Hf Hf O O O O O O O O Zr O Pr Zr O O O Pr O Pr Pr Pr Pr O O", "tags": "000111011101001011000011101100111010001100010100101011000010011110001111122112112121112111222211122221122222211211121122211122222212112112111221111111111111111111111", "positions_angstrom": [[0.65, 7.372, 8.914], [7.923, 1.244, 9.142], [8.606, 9.774, 6.129], [8.573, 3.092, 13.283], [2.936, 0.536, 11.086], [7.799, 6.687, 10.308], [7.054, 9.508, 6.572], [6.532, 6.751, 11.337], [8.18, 2.792, 9.577], [5.535, 6.253, 12.594], [3.577, 5.791, 7.504], [4.76, 1.375, 13.597], [9.646, 9.429, 8.437], [1.666, 3.479, 5.577], [8.914, 7.93, 10.472], [0.365, 2.667, 7.675], [0.668, 5.087, 9.951], [2.414, 6.672, 11.242], [6.63, 6.561, 7.307], [2.725, 1.775, 7.199], [2.504, 6.864, 6.905], [7.392, 6.573, 8.752], [3.436, 4.029, 12.714], [10.284, 9.893, 14.904], [7.491, 2.216, 12.448], [6.426, 0.661, 8.88], [5.458, 0.379, 10.12], [10.024, 4.497, 10.884], [10.016, 9.482, 6.869], [9.395, 3.806, 5.804], [9.634, 3.063, 10.238], [8.648, 5.41, 10.814], [4.226, 0.763, 14.971], [0.58, 0.2, 6.686], [6.406, 6.174, 13.921], [1.262, 1.297, 7.688], [8.175, 3.65, 8.118], [7.003, 2.709, 5.878], [7.193, 2.936, 10.91], [2.661, 4.061, 11.262], [0.353, 3.848, 6.529], [1.536, 0.612, 9.117], [5.041, 6.431, 7.596], [0.575, 1.086, 11.903], [3.737, 4.37, 6.758], [3.131, 7.889, 12.024], [5.783, 1.675, 6.187], [3.136, 2.977, 6.193], [0.011, 4.618, 12.392], [4.432, 2.27, 5.46], [3.634, 2.446, 13.029], [7.929, 3.869, 6.531], [2.201, 5.333, 10.372], [1.389, 0.372, 10.722], [6.676, 9.743, 8.145], [6.801, 7.912, 6.402], [5.627, 1.62, 7.822], [6.175, 0.134, 5.746], [4.358, 7.31, 12.948], [0.434, 5.36, 7.145], [0.163, 8.031, 6.452], [10.216, 8.492, 9.604], [0.584, 9.363, 10.672], [7.998, 0.704, 12.241], [3.972, 8.742, 10.891], [0.928, 6.899, 7.358], [2.892, 5.455, 8.936], [7.207, 5.324, 6.42], [4.357, 10.299, 11.139], [4.317, 4.101, 17.538], [2.494, 4.575, 13.916], [2.13, 8.694, 12.969], [7.73, 9.614, 18.6], [1.608, 0.124, 22.527], [10.352, 8.229, 24.537], [10.483, 6.681, 20.818], [2.606, 1.788, 17.263], [3.355, 1.54, 23.01], [4.885, 7.531, 18.366], [1.657, 1.709, 15.6], [6.857, 0.17, 24.482], [3.816, 9.278, 19.989], [10.353, 6.789, 23.013], [1.291, 9.04, 19.408], [4.499, 5.182, 16.377], [6.73, 2.41, 18.401], [5.104, 7.903, 22.723], [5.981, 2.282, 20.458], [1.643, 0.256, 20.374], [8.45, 7.786, 19.466], [5.105, 9.377, 24.112], [8.616, 5.375, 22.528], [3.354, 0.171, 24.483], [8.601, 7.901, 22.726], [5.116, 4.148, 20.771], [6.636, 6.161, 20.789], [10.473, 1.208, 20.916], [6.851, 8.229, 24.54], [5.104, 2.655, 22.72], [6.856, 5.42, 24.482], [5.105, 4.126, 24.11], [1.711, 5.372, 20.357], [9.593, 5.788, 18.438], [10.357, 5.42, 24.487], [3.355, 5.422, 24.485], [3.355, 8.231, 24.538], [8.616, 0.123, 22.528], [1.607, 5.374, 22.528], [10.357, 0.169, 24.485], [2.984, 8.393, 18.206], [3.238, 4.036, 20.611], [8.605, 2.652, 22.725], [3.511, 6.673, 20.915], [8.852, 7.879, 13.947], [0.249, 7.441, 16.633], [1.604, 7.902, 22.726], [9.584, 9.392, 17.819], [9.21, 8.475, 15.867], [3.353, 6.791, 23.012], [6.852, 6.79, 23.013], [1.605, 9.376, 24.112], [4.663, 2.494, 17.422], [3.361, 1.224, 20.892], [6.143, 2.198, 13.384], [5.109, 0.128, 22.527], [10.356, 2.979, 24.534], [8.605, 9.375, 24.112], [6.853, 2.981, 24.536], [1.607, 2.652, 22.723], [1.607, 4.125, 24.112], [10.372, 7.722, 18.702], [3.357, 2.98, 24.537], [6.443, 9.247, 20.407], [5.208, 7.631, 20.277], [6.854, 1.542, 23.012], [1.848, 6.6, 18.665], [3.13, 7.809, 16.258], [8.608, 4.126, 24.112], [5.112, 0.303, 20.294], [5.971, 0.439, 18.497], [8.709, 5.642, 20.24], [10.356, 1.539, 23.01], [5.106, 5.376, 22.526], [2.88, 10.275, 17.425], [7.312, 8.918, 16.756], [8.331, 1.168, 18.836], [4.889, 0.045, 12.631], [8.098, 3.814, 19.458], [0.1, 4.159, 20.347], [8.084, 6.304, 16.071], [8.971, 4.572, 16.915], [2.68, 3.952, 17.675], [0.504, 2.796, 13.8], [9.939, 2.493, 19.327], [4.828, 4.82, 12.354], [7.391, 3.367, 16.82], [1.391, 1.558, 18.857], [9.536, 9.708, 12.696], [5.33, 4.455, 18.803], [8.654, 5.57, 13.715], [1.943, 5.687, 16.034], [5.835, 7.081, 16.065], [2.341, 9.828, 15.008], [10.226, 4.652, 15.269], [10.274, 3.172, 17.544]]}, "structure_after_r2SCAN": {"cell_angstrom": [10.5, 10.5, 30.0], "elements": "O O O O O Si Si O Si Si Si Si O O O O O O Si O O O Si O Si Si O Si Si O O O O O O Si O O O O Si O O O O Si Si Si O O O Si Si Si O O O O O O O Si O O O Si O O Si Si O O Hf O O O Hf Hf O O O O Hf O O Hf O O Hf O Hf O O O Hf O O O O O Hf Hf O O O O O O O Hf O O O O O O O Hf Hf Hf Hf O O O O O Hf O O Hf Hf O O Hf Hf O O Hf Hf O Hf Hf O O O O O O O O Zr O Pr Zr O O O Pr O Pr Pr Pr Pr O O", "tags": "000111011101001011000011101100111010001100010100101011000010011110001111122112112121112111222211122221122222211211121122211122222212112112111221111111111111111111111", "positions_angstrom": [[0.65, 7.372, 8.914], [7.923, 1.244, 9.142], [8.606, 9.774, 6.129], [8.767, 3.035, 13.212], [3.02, 0.344, 11.049], [7.877, 6.648, 10.284], [7.054, 9.508, 6.572], [6.604, 6.689, 11.273], [8.213, 2.785, 9.557], [5.728, 6.064, 12.529], [3.577, 5.791, 7.504], [4.93, 1.375, 13.573], [9.646, 9.429, 8.437], [1.666, 3.479, 5.577], [8.942, 7.929, 10.461], [0.365, 2.667, 7.675], [0.739, 5.076, 9.909], [2.557, 6.592, 11.283], [6.63, 6.561, 7.307], [2.725, 1.775, 7.199], [2.504, 6.864, 6.905], [7.392, 6.573, 8.752], [3.614, 3.901, 12.567], [10.473, 9.874, 14.673], [7.618, 2.227, 12.41], [6.426, 0.661, 8.88], [5.516, 0.373, 10.161], [10.121, 4.426, 10.824], [10.016, 9.482, 6.869], [9.395, 3.806, 5.804], [9.699, 3.016, 10.16], [8.77, 5.398, 10.807], [4.481, 0.942, 15.042], [0.58, 0.2, 6.686], [6.69, 5.924, 13.782], [1.262, 1.297, 7.688], [8.175, 3.65, 8.118], [7.003, 2.709, 5.878], [7.274, 2.985, 10.905], [2.763, 3.969, 11.171], [0.353, 3.848, 6.529], [1.536, 0.612, 9.117], [5.041, 6.431, 7.596], [0.689, 1.061, 11.904], [3.737, 4.37, 6.758], [3.362, 7.756, 12.071], [5.783, 1.675, 6.187], [3.136, 2.977, 6.193], [0.205, 4.498, 12.295], [4.432, 2.27, 5.46], [3.783, 2.317, 12.863], [7.929, 3.869, 6.531], [2.262, 5.288, 10.38], [1.469, 0.329, 10.712], [6.676, 9.743, 8.145], [6.801, 7.912, 6.402], [5.627, 1.62, 7.822], [6.175, 0.134, 5.746], [4.559, 7.1, 12.997], [0.434, 5.36, 7.145], [0.163, 8.031, 6.452], [10.232, 8.492, 9.593], [0.618, 9.341, 10.668], [8.007, 0.698, 12.134], [4.226, 8.622, 10.973], [0.928, 6.899, 7.358], [2.892, 5.455, 8.936], [7.207, 5.324, 6.42], [4.479, 10.207, 11.194], [4.957, 4.066, 17.23], [2.76, 4.438, 13.827], [2.386, 8.592, 13.004], [8.397, 9.632, 18.342], [2.366, 0.086, 22.199], [11.11, 8.191, 24.209], [11.231, 6.652, 20.52], [3.382, 1.647, 16.758], [4.113, 1.502, 22.683], [5.606, 7.494, 18.082], [1.983, 1.49, 15.425], [7.614, 0.132, 24.154], [4.555, 9.246, 19.73], [11.111, 6.751, 22.686], [1.982, 8.997, 19.163], [5.057, 5.203, 16.115], [7.408, 2.404, 18.053], [5.861, 7.865, 22.396], [6.708, 2.288, 20.122], [2.393, 0.273, 20.003], [9.174, 7.75, 19.198], [5.862, 9.338, 23.784], [9.373, 5.337, 22.2], [4.112, 0.133, 24.156], [9.359, 7.863, 22.398], [5.79, 4.123, 20.448], [7.396, 6.159, 20.488], [11.227, 1.185, 20.585], [7.608, 8.191, 24.212], [5.862, 2.616, 22.392], [7.614, 5.381, 24.155], [5.862, 4.088, 23.783], [2.403, 5.323, 20.044], [10.388, 5.824, 18.122], [11.115, 5.382, 24.159], [4.112, 5.383, 24.157], [4.113, 8.193, 24.21], [9.373, 0.085, 22.2], [2.364, 5.335, 22.2], [11.114, 0.131, 24.157], [3.688, 8.316, 17.991], [3.919, 3.986, 20.322], [9.362, 2.614, 22.397], [4.267, 6.623, 20.577], [9.038, 7.831, 13.75], [0.929, 7.586, 16.244], [2.362, 7.864, 22.399], [10.207, 9.373, 17.518], [9.588, 8.329, 15.638], [4.111, 6.753, 22.685], [7.61, 6.752, 22.686], [2.362, 9.338, 23.785], [5.41, 2.495, 17.112], [4.107, 1.228, 20.572], [6.284, 2.226, 13.364], [5.867, 0.089, 22.199], [11.114, 2.941, 24.207], [9.363, 9.337, 23.785], [7.61, 2.942, 24.208], [2.365, 2.614, 22.396], [2.365, 4.087, 23.784], [11.06, 7.755, 18.401], [4.114, 2.942, 24.209], [7.179, 9.247, 20.111], [5.966, 7.606, 19.982], [7.611, 1.504, 22.684], [2.534, 6.55, 18.35], [3.749, 7.76, 16.04], [9.366, 4.087, 23.784], [5.83, 0.292, 19.986], [6.659, 0.425, 18.187], [9.452, 5.642, 19.915], [11.114, 1.5, 22.683], [5.863, 5.338, 22.198], [3.481, 10.176, 17.237], [7.831, 8.906, 16.556], [9.036, 1.18, 18.52], [4.996, -0.016, 12.7], [8.79, 3.904, 18.969], [0.79, 4.126, 19.994], [8.579, 6.322, 15.93], [9.499, 4.581, 16.75], [3.328, 3.814, 17.311], [0.734, 2.722, 13.808], [10.713, 2.434, 18.932], [5.0, 4.671, 12.183], [8.028, 3.291, 16.434], [2.109, 1.544, 18.485], [9.577, 9.737, 12.557], [5.958, 4.467, 18.496], [8.969, 5.486, 13.606], [2.478, 5.628, 15.873], [6.23, 7.168, 15.749], [2.297, 9.59, 15.058], [10.668, 4.725, 15.065], [10.894, 3.179, 17.165]]}, "notes_on_the_results": {"known_limit": "Where our DFT code holds a lanthanide's 4f shell in the core, it uses pslibrary's PAW files with an added f projector. That projector was set by agreement with VASP, so a repeat in VASP isn't wholly independent. "}, "run_times": ["melt and quench of 2 cells with the learned potential PET-MAD, 64 runs (165 atoms): 2,134 to 5,197 s each on 4 vCPUs (AMD EPYC, Intel Xeon).", "r²SCAN relaxation in our DFT code, 128 runs (165 atoms): 143 to 984 s each on 16 vCPUs (AMD EPYC, Intel Xeon).", "HSE06 single point in our DFT code, 4 runs (165 atoms): 661 to 1,002 s each on 16 vCPUs (AMD EPYC, Intel Xeon)."]}